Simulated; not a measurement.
{"material": "amorphous SiO₂/largely crystalline HfO₂ with an oxide layer of 50% In and 50% Nb", "family": "dipole layers between amorphous silica and largely crystalline hafnia", "design": {"dopant": "Nb", "codopant": "In", "share": 50}, "added_cations_1e14_per_cm2": {"In": 3.63, "Nb": 3.63}, "method": "Learned potentials made this structure. NEP89 quenched the two films, and PET-MAD relaxed them, and then, with every mass set to 25 u, melted the middle of the stack at 5000 K, held it at 3200 K for 4.5 ps, cooled it to 1400 K in 9 ps and then to 100 K, and relaxed it. r²SCAN at 500 eV (PAW, Γ point, dipole correction) then relaxed it for up to 12 steps, towards 0.12 eV/Å. Atoms tagged 0 stayed where the potentials put them, and those tagged 2 moved as one body. The undoped stacks' and crystalline oxides' values were calculated beforehand in the DFT code, with the same PAW files. A threshold shift is the vacuum step of a blank, which is the same stack with a layer of HfO₂, less this stack's.", "check_against_measurements": "This method missed its check: for six elements, differences between mean shifts were 0.32 V off, where 0.25 was allowed and predicting no change gives 0.44. That supports a large change's direction, and not its size. The other quantities are unchecked. No measured shift was compared for In. No measured shift was compared for Nb.", "limits": "There is no silicon channel, gate metal or fixed charge, and the layer was put at the interface by hand. The potentials have no explicit long-range electrostatics. PET-MAD's energies favour large dipoles more than r²SCAN's do, so it probably exaggerates differences between layers. The slab's free faces can set its gap. The melt's height is fixed by an assumed volume for each oxide, which the added thickness mostly repeats.", "note": "This is one small glass. Its step scatters from glass to glass by 0.6 to 1.2 V, depending on the layer, so only the mean of many is a prediction. A state's shares are as the DFT code divides it among the atoms, and another division would give other shares.", "zero_of_the_shifts": "The blank only adds HfO₂ to HfO₂, which should shift nothing, yet its vacuum step lies 0.26 ± 0.05 V from that of the stack with no layer, for an unknown cause. So the zero of these shifts is unsure by about that much, and those from the blank were mostly more negative than the measured ones. This layer's mean shift is negative from the blank and positive from the stack with no layer, so the calculation doesn't show which way it moves a threshold.", "threshold_shift_of_all_cells_V": {"mean": -0.036, "standard_error": 0.068, "cells": 126, "mean_from_the_stack_with_no_layer": 0.229}, "r2SCAN": {"vacuum_step_hafnia_less_silica_eV": -1.32, "slab_gap_eV": 2.643, "highest_filled_state_shares": {"Si": 0.03, "O": 0.95, "Hf": 0.0, "In": 0.02, "Nb": 0.0}, "lowest_empty_state_shares": {"Si": 0.03, "O": 0.46, "Hf": 0.01, "In": 0.32, "Nb": 0.18}, "threshold_shift_V": 0.699, "largest_force_left_eV_per_angstrom": 0.106, "dopants": {"In": {"effective_coordination_number": 4.28, "oxygen_bond_angstrom": 2.088, "share_of_its_oxygens_on_Si": 0.41, "share_of_its_oxygens_on_Hf": 0.47}, "Nb": {"effective_coordination_number": 4.86, "oxygen_bond_angstrom": 1.939, "share_of_its_oxygens_on_Si": 0.3, "share_of_its_oxygens_on_Hf": 0.55}}, "Si_O_Si_bridges": 40, "oxygens_on_one_Si": 16, "O_O_bonds": 0}, "structure_from_the_learned_potentials": {"cell_angstrom": [10.5, 10.5, 30.0], "elements": "Si O O Si Si O O O O Si O O O Si O Si O Si O O O O Si O Si Si Si Si O O Si O O O Si Si Si Si O O O O Si O O O Si O O O O O O O O Si O O O O O O O O O Si O Si O Si O Si O O O Hf O O Hf O Hf Hf Hf O O Hf Hf O Hf O O O Hf O Hf O O O O O Hf Hf O O Hf O Hf O O O O O O Hf Hf O O Hf O O O O O Hf O Hf O O O Hf O Hf O O O Hf Hf O O Hf O O O O O O O O In O Nb In O Nb O Nb O O O O O O In O O In O Nb", "tags": "011110101110101011011100011100110011010010000101001111111101111000100001212211212121211222211211112122212211112111122122121122222212211212112121111111111111111111111111", "positions_angstrom": [[6.169, 8.598, 8.745], [7.526, 5.232, 14.733], [9.859, 3.213, 9.855], [9.908, 10.095, 11.139], [8.713, 6.387, 14.659], [3.147, 6.063, 6.986], [2.828, 4.945, 10.839], [7.966, 6.501, 6.242], [5.375, 8.048, 10.078], [7.91, 8.326, 12.336], [9.359, 9.256, 17.297], [3.481, 0.656, 8.406], [5.216, 3.853, 14.633], [1.668, 5.991, 7.676], [6.425, 8.97, 12.262], [1.436, 3.488, 6.377], [4.949, 0.307, 14.263], [9.93, 7.798, 17.168], [7.749, 8.847, 8.936], [10.08, 5.734, 14.09], [5.313, 1.264, 10.355], [1.976, 7.084, 11.942], [9.06, 3.06, 6.723], [9.16, 4.525, 7.367], [2.323, 1.757, 8.593], [10.25, 3.974, 11.198], [4.57, 4.172, 13.204], [1.713, 6.116, 10.673], [2.502, 4.258, 5.364], [5.231, 5.897, 5.586], [8.862, 7.903, 9.64], [8.13, 7.533, 13.705], [0.892, 1.212, 9.115], [1.892, 6.64, 9.156], [4.975, 8.491, 11.602], [8.493, 2.684, 16.211], [6.396, 6.218, 6.73], [2.471, 7.47, 16.181], [6.425, 4.864, 7.667], [9.197, 1.808, 7.756], [5.416, 10.134, 16.976], [5.918, 7.503, 7.586], [6.14, 3.351, 7.09], [2.119, 2.193, 7.041], [5.834, 2.175, 8.16], [2.825, 2.691, 9.812], [3.899, 4.96, 6.013], [3.974, 9.706, 11.738], [10.445, 3.09, 5.782], [4.702, 3.563, 6.341], [2.953, 6.353, 17.287], [6.85, 1.997, 12.902], [0.231, 5.468, 10.861], [1.106, 3.203, 11.884], [4.476, 7.289, 12.593], [2.643, 3.4, 11.221], [3.758, 2.924, 12.36], [9.12, 0.729, 10.265], [7.493, 2.953, 6.208], [2.448, 7.173, 14.578], [8.218, 7.36, 11.053], [10.136, 8.823, 10.117], [8.936, 3.949, 12.133], [9.209, 6.753, 8.574], [0.376, 6.528, 6.755], [5.028, 0.92, 8.824], [0.7, 0.227, 11.855], [9.854, 1.72, 9.238], [5.696, 10.062, 8.324], [9.309, 6.097, 7.125], [1.32, 4.409, 7.737], [3.05, 6.763, 13.14], [7.366, 10.156, 22.818], [5.104, 3.994, 17.791], [2.113, 2.42, 24.584], [5.617, 3.792, 23.109], [2.339, 0.256, 17.453], [9.888, 6.992, 18.635], [3.868, 6.375, 24.212], [1.882, 6.648, 19.81], [2.116, 3.79, 23.111], [3.698, 2.691, 20.487], [9.116, 9.042, 23.111], [7.289, 5.473, 17.726], [5.619, 5.23, 24.635], [7.71, 2.162, 20.54], [1.952, 2.21, 17.04], [7.365, 7.63, 22.627], [0.368, 6.377, 24.212], [0.363, 7.629, 22.627], [9.116, 7.672, 24.585], [0.44, 4.501, 19.187], [0.399, 8.015, 20.34], [5.618, 10.48, 24.634], [6.037, 4.911, 16.254], [1.096, 2.428, 15.096], [7.534, 3.478, 19.09], [7.028, 8.626, 18.505], [2.113, 7.67, 24.587], [2.265, 8.828, 20.986], [2.115, 9.041, 23.113], [7.368, 6.377, 24.211], [3.861, 7.629, 22.628], [5.524, 8.634, 21.083], [0.366, 1.128, 24.209], [0.366, 10.155, 22.821], [0.476, 2.593, 20.387], [5.662, 3.408, 20.892], [2.123, 1.266, 20.634], [9.323, 3.925, 16.936], [0.362, 2.378, 22.625], [2.74, 3.174, 18.684], [9.004, 1.266, 16.687], [9.385, 0.37, 18.428], [8.945, 4.956, 18.824], [9.116, 10.48, 24.635], [3.86, 2.378, 22.625], [5.954, 4.887, 19.355], [0.368, 4.906, 22.822], [2.117, 10.479, 24.635], [9.04, 8.645, 20.916], [5.614, 2.422, 24.58], [9.195, 3.628, 20.939], [3.805, 7.348, 20.48], [2.119, 5.229, 24.636], [3.867, 1.128, 24.21], [9.114, 2.422, 24.581], [3.867, 4.905, 22.821], [5.614, 7.671, 24.583], [9.117, 3.792, 23.109], [0.408, 1.828, 18.442], [7.367, 1.128, 24.208], [3.866, 10.154, 22.821], [5.578, 6.922, 16.427], [4.376, 1.158, 19.357], [5.616, 9.042, 23.11], [2.609, 10.302, 19.346], [7.362, 2.381, 22.624], [7.376, 0.904, 18.971], [7.229, 7.846, 20.376], [9.118, 5.23, 24.635], [5.479, 6.88, 19.318], [7.367, 4.907, 22.819], [1.616, 4.302, 16.824], [3.586, 8.641, 16.285], [8.92, 9.592, 12.325], [2.041, 3.747, 21.092], [2.227, 10.462, 14.651], [5.19, 0.794, 12.268], [0.594, 9.63, 19.255], [2.219, 5.078, 18.599], [0.205, 4.291, 15.307], [6.899, 2.844, 16.393], [5.401, 8.324, 17.656], [0.954, 7.807, 16.604], [7.445, 3.626, 13.249], [9.43, 1.133, 20.444], [3.882, 1.855, 16.343], [9.017, 6.933, 16.144], [8.839, 2.938, 14.615], [3.324, 5.177, 13.395], [3.861, 8.703, 18.934], [5.722, 1.648, 17.725], [5.937, 4.529, 12.373], [3.869, 5.16, 19.873], [0.983, 1.14, 13.561], [7.728, 5.919, 20.213], [3.794, 0.043, 15.624]]}, "structure_after_r2SCAN": {"cell_angstrom": [10.5, 10.5, 30.0], "elements": "Si O O Si Si O O O O Si O O O Si O Si O Si O O O O Si O Si Si Si Si O O Si O O O Si Si Si Si O O O O Si O O O Si O O O O O O O O Si O O O O O O O O O Si O Si O Si O Si O O O Hf O O Hf O Hf Hf Hf O O Hf Hf O Hf O O O Hf O Hf O O O O O Hf Hf O O Hf O Hf O O O O O O Hf Hf O O Hf O O O O O Hf O Hf O O O Hf O Hf O O O Hf Hf O O Hf O O O O O O O O In O Nb In O Nb O Nb O O O O O O In O O In O Nb", "tags": "011110101110101011011100011100110011010010000101001111111101111000100001212211212121211222211211112122212211112111122122121122222212211212112121111111111111111111111111", "positions_angstrom": [[6.169, 8.598, 8.745], [7.538, 5.228, 14.67], [9.89, 3.225, 9.819], [9.936, 10.096, 11.111], [8.727, 6.377, 14.61], [3.147, 6.063, 6.986], [2.862, 4.952, 10.827], [7.966, 6.501, 6.242], [5.392, 8.034, 10.075], [7.944, 8.344, 12.328], [9.384, 9.231, 17.219], [3.481, 0.656, 8.406], [5.214, 3.822, 14.608], [1.668, 5.991, 7.676], [6.46, 8.987, 12.232], [1.436, 3.488, 6.377], [5.014, 0.267, 14.244], [9.949, 7.767, 17.117], [7.749, 8.847, 8.936], [10.087, 5.725, 14.027], [5.31, 1.267, 10.353], [2.022, 7.096, 11.925], [9.06, 3.06, 6.723], [9.16, 4.525, 7.367], [2.323, 1.757, 8.593], [10.292, 3.971, 11.167], [4.595, 4.151, 13.176], [1.744, 6.119, 10.67], [2.502, 4.258, 5.364], [5.231, 5.897, 5.586], [8.872, 7.911, 9.631], [8.144, 7.56, 13.705], [0.892, 1.212, 9.115], [1.892, 6.64, 9.156], [5.006, 8.487, 11.595], [8.504, 2.667, 16.16], [6.396, 6.218, 6.73], [2.495, 7.446, 16.148], [6.425, 4.864, 7.667], [9.197, 1.808, 7.756], [5.451, 10.112, 16.93], [5.918, 7.503, 7.586], [6.14, 3.351, 7.09], [2.119, 2.193, 7.041], [5.834, 2.175, 8.16], [2.843, 2.721, 9.771], [3.899, 4.96, 6.013], [3.996, 9.695, 11.723], [10.445, 3.09, 5.782], [4.702, 3.563, 6.341], [2.984, 6.335, 17.25], [6.892, 1.98, 12.848], [0.267, 5.47, 10.861], [1.139, 3.193, 11.847], [4.524, 7.29, 12.598], [2.676, 3.404, 11.192], [3.779, 2.914, 12.331], [9.12, 0.737, 10.27], [7.493, 2.953, 6.208], [2.472, 7.144, 14.55], [8.254, 7.369, 11.052], [10.149, 8.837, 10.076], [8.977, 3.93, 12.093], [9.209, 6.753, 8.574], [0.376, 6.528, 6.755], [5.028, 0.92, 8.824], [0.741, 0.221, 11.804], [9.854, 1.72, 9.238], [5.696, 10.062, 8.324], [9.309, 6.097, 7.125], [1.32, 4.409, 7.737], [3.091, 6.755, 13.118], [7.381, 10.115, 22.75], [5.105, 4.001, 17.726], [2.127, 2.38, 24.515], [5.631, 3.751, 23.04], [2.364, 0.234, 17.388], [9.904, 6.975, 18.586], [3.883, 6.335, 24.143], [1.901, 6.631, 19.745], [2.131, 3.75, 23.042], [3.712, 2.65, 20.424], [9.13, 9.002, 23.043], [7.301, 5.451, 17.662], [5.634, 5.19, 24.566], [7.721, 2.136, 20.473], [1.975, 2.193, 16.973], [7.379, 7.59, 22.558], [0.383, 6.336, 24.143], [0.378, 7.588, 22.558], [9.131, 7.631, 24.516], [0.456, 4.478, 19.125], [0.416, 7.998, 20.274], [5.632, 10.44, 24.566], [6.055, 4.915, 16.197], [1.112, 2.435, 15.038], [7.548, 3.448, 19.023], [7.063, 8.603, 18.447], [2.128, 7.63, 24.518], [2.286, 8.804, 20.918], [2.13, 9.0, 23.044], [7.382, 6.336, 24.142], [3.876, 7.588, 22.559], [5.539, 8.614, 21.01], [0.381, 1.087, 24.14], [0.381, 10.114, 22.752], [0.491, 2.551, 20.314], [5.68, 3.372, 20.821], [2.137, 1.236, 20.566], [9.337, 3.903, 16.884], [0.377, 2.338, 22.556], [2.761, 3.149, 18.62], [9.023, 1.248, 16.624], [9.394, 0.339, 18.355], [8.956, 4.929, 18.765], [9.131, 10.44, 24.566], [3.874, 2.338, 22.557], [5.97, 4.862, 19.29], [0.382, 4.866, 22.753], [2.132, 10.439, 24.567], [9.057, 8.623, 20.845], [5.628, 2.381, 24.512], [9.21, 3.595, 20.87], [3.822, 7.326, 20.419], [2.134, 5.188, 24.568], [3.881, 1.087, 24.141], [9.128, 2.381, 24.512], [3.881, 4.865, 22.753], [5.628, 7.631, 24.514], [9.131, 3.752, 23.04], [0.436, 1.792, 18.369], [7.382, 1.088, 24.139], [3.88, 10.114, 22.753], [5.597, 6.922, 16.363], [4.392, 1.125, 19.296], [5.63, 9.002, 23.042], [2.623, 10.274, 19.277], [7.376, 2.34, 22.556], [7.388, 0.876, 18.91], [7.248, 7.817, 20.313], [9.132, 5.19, 24.566], [5.501, 6.861, 19.262], [7.382, 4.867, 22.75], [1.645, 4.289, 16.77], [3.6, 8.624, 16.242], [8.968, 9.595, 12.312], [2.056, 3.714, 21.02], [2.27, 10.487, 14.59], [5.23, 0.77, 12.261], [0.612, 9.601, 19.187], [2.236, 5.05, 18.553], [0.22, 4.298, 15.267], [6.912, 2.829, 16.346], [5.427, 8.306, 17.611], [0.973, 7.775, 16.559], [7.49, 3.606, 13.194], [9.448, 1.109, 20.364], [3.902, 1.83, 16.291], [9.045, 6.877, 16.11], [8.844, 2.931, 14.568], [3.362, 5.17, 13.358], [3.875, 8.674, 18.87], [5.744, 1.621, 17.668], [5.963, 4.509, 12.355], [3.883, 5.141, 19.824], [1.003, 1.13, 13.516], [7.736, 5.89, 20.149], [3.826, 0.016, 15.58]]}, "run_times": ["melt and quench of 2 cells with the learned potential PET-MAD, 64 runs (168 atoms): 4,223 to 6,777 s each on 4 vCPUs (AMD EPYC).", "r²SCAN relaxation, 127 runs (168 atoms): 143 to 1,041 s each on 16 vCPUs (AMD EPYC, Intel Xeon).", "HSE06 single point, 4 runs (168 atoms): 606 to 761 s each on 16 vCPUs (AMD EPYC, Intel Xeon)."]}